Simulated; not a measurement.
{"formula": "NaCa2SbCl8", "space_group": "P2/m", "property": "Mössbauer parameters", "of": {"nucleus": "121Sb"}, "method": {"name": "r²SCAN+rVV10", "program": "dft", "known_error": "In our tests its isomer shifts missed 16 measured ones by 0.5 mm/s on average, and its quadrupole couplings missed 83 measured ones of various elements, three of them Sb's, by 10% in the median."}, "notes": ["The parameters are for atoms at rest. Velocities are for the γ ray of 37.13 keV. The coupling is eQVzz, for the ground level's tabulated quadrupole moment Q of −543 mb (Stone, IAEA, INDC(NDS)-0833, 2021).", "The isomer shift is against InSb, from the density at the nucleus by a straight line that is fitted to the measured shifts of 16 sites. In our tests that line put InSb itself at +0.47 mm/s, and not at zero. How well it ranks similar crystals hasn't been tested.", "Spin–orbit coupling is left out, which can move the gradients at and beside Sb. In our tests it moved some heavy elements' by next to nothing, and Bi's in Bi₂Se₃ by over half.", "The remaining notes are on the crystal's structure and ground state.", "The gap of a halide in r²SCAN+rVV10 is typically 25 to 35% too narrow, by our tests.", "With spin–orbit coupling a gap in r²SCAN+rVV10 is usually too narrow, so it needn't be nearer the real one than the gap without."], "values": {"sites": {"Sb": {"isomer_shift_mm_per_s": -10.86, "quadrupole_coupling_mm_per_s": -2.8, "Vzz_1e21_V_per_m2": 6.4, "asymmetry": 0.05, "Vzz_axis": "towards a neighbouring Cl"}}}, "structure": {"cell": {"a": 6.12, "b": 8.231, "c": 6.445, "beta": 90.32}, "sites": [["Na", "1a", 0, 0, 0], ["Ca", "2l", 0.5, 0.2414, 0.5], ["Sb", "1b", 0, 0.5, 0], ["Cl", "2m", 0.2623, 0, 0.3396], ["Cl", "2n", 0.2547, 0.5, 0.3431], ["Cl", "4o", 0.24, 0.2625, 0.8446]], "relaxed_in": "r²SCAN+rVV10", "starting_structure": "a calculated one from the Alexandria database"}, "ground_state": {"method": "r²SCAN+rVV10", "program": "dft", "energy_above_hull_meV_per_atom": 42, "magnetic_order": "none"}, "notes_on_the_results": {"notes": ["By Löwdin's projections, Sb's valence shell holds 1.96 s and 1.87 p electrons, of which the p orbital along the axis of Vzz holds 0.61 electrons, and the two across it 0.63 each on average. These counts move charge from anions to cations, so they compare only between sites with like neighbours, and to about 0.03 electron. In our tests an imbalance of under 0.2 electron followed the gradient poorly. In a few test crystals an s electron was worth about −19 mm/s of shift, and a p electron +1."]}, "run_times": {"this_property": ["r²SCAN+rVV10 single point with electric field gradients (12 atoms, 108 k-points): 9 s on 16 vCPUs (Intel Xeon).", "r²SCAN+rVV10 single point (12 atoms, 108 k-points): 10 s on 16 vCPUs (Intel Xeon).", "Together these used 5.1 vCPU-minutes."]}}